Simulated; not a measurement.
{"formula": "TiPdGe", "space_group": "P-62m", "property": "surface energy and work function", "of": {"face": "(1 0 -1 0)", "terminations": ["half a plane of Pd, with Ge at 0.42 Å beneath it as cut", "half a plane of Pd, with TiPdGe at 1.48 Å beneath it as cut"]}, "method": {"name": "r²SCAN on a slab", "program": "dft", "known_error": "In our r²SCAN tests, work functions were 0.2 eV too low on average and up to 0.7 (37 faces of 16 crystals), and five elements' mean surface energies within 21% of measurement; compounds' are untested."}, "notes": ["The surface stress is rough: in our test on one face of a metal, it went from 0.8 to 1.9 N/m with the mesh and the thickness.", "The cut leaves half of one plane on each side, and a face that ends in a whole plane can have very different values.", "The cut breaks 20.4 Ti–Pd (2.85 to 3.02 Å), 12.2 Pd–Ge (2.48 to 2.53 Å), 12.2 Ti–Ge (2.72 Å), 8.2 Ti–Ti (3.45 Å) and 4.1 Pd–Pd (2.97 Å) bonds per nm², for the two new faces together.", "The slab's two sides differ, so its energy and stress are their means, and any pair of numbers is in the order of the terminations.", "The slab is bare and stoichiometric. A learned potential (PET-OMat) chose its cut and starting positions, from which r²SCAN relaxed it, with its middle held. A reconstruction may have been missed, and no other thickness was tried.", "The remaining notes are on the crystal's structure and ground state.", "A real form can lie above another if it is made at high pressure or temperature. DFT can also misrank two forms, as r²SCAN puts rutile above anatase, and hcp Co above bcc."], "caution": "The crystal's structure or ground state is in some doubt; see the notes after the results.", "values": {"mean_surface_energy_J_per_m2": 1.87, "work_function_eV": [4.36, 4.53], "mean_tensile_surface_stress_averaged_over_directions_N_per_m": 2.4, "outer_atoms_move_out_from_slab_middle_A": [{"Pd": -0.12}, {"Pd": -0.23}]}, "structure": {"cell": {"a": 6.595, "c": 3.714}, "sites": [["Ti", "3f", 0.4118, 0, 0], ["Pd", "3g", 0.7404, 0, 0.5], ["Ge", "1a", 0, 0, 0], ["Ge", "2d", "1/3", "2/3", 0.5]], "relaxed_in": "r²SCAN", "starting_structure": "a measured one from the Crystallography Open Database", "slab": {"atoms": 54, "thickness_A": 17.1, "surface_cell": {"a": 3.71, "b": 13.19, "gamma": 90.0}}}, "ground_state": {"method": "r²SCAN", "program": "dft", "energy_above_hull_meV_per_atom": 30, "magnetic_order": "none"}, "notes_on_the_results": {"notes": ["Another cut of this face gives 1.79 J/m², as the mean of its two sides.", "The remaining notes are on the crystal's structure and ground state.", "The crystal lies 30 meV per atom above another structure of this formula, one from the Materials Project in space group Pnma."]}, "run_times": {"this_property": ["The learned potential PET-OMat, first guess at the structure, which DFT may not use (9 atoms): 9 s on 4 vCPUs (Intel Xeon).", "The learned potential PET-OMat, screening and relaxations of candidate slabs, 3 runs (at most 112 atoms): from 33 s (1 face) to 3.3 min (11 faces) on 16 vCPUs, summing to 5.2 min.", "r²SCAN relaxation in a fixed cell (45 atoms, 25 k-points, cell with vacuum, 7 steps): 92 s on 16 vCPUs (AMD EPYC).", "r²SCAN single point (45 atoms, 64 k-points, cell with vacuum): 6 s on one H100 GPU.", "r²SCAN single point, 2 runs (9 atoms): 83 s (1,728 k-points) and 3.0 min (1,620 k-points) on 4 vCPUs.", "r²SCAN relaxation in a fixed cell, 3 runs (cell with vacuum): from 29 s (27 atoms, 36 k-points, 5 steps) to 2.0 min (54 atoms, 30 k-points, 5 steps) on 16 vCPUs (AMD EPYC), summing to 3.5 min.", "r²SCAN single point, 4 runs: from 24 s (27 atoms, 81 k-points, cell with vacuum) to 2.1 min (54 atoms, 75 k-points, cell with vacuum) on 16 vCPUs (AMD EPYC), summing to 4.5 min.", "r²SCAN single point (9 atoms, 1,458 k-points): 33 s on 4 vCPUs (AMD EPYC).", "Together these used 4.3 vCPU-hours and 6 s of an H100.", "These runs were for 4 cuts of its faces together."]}}